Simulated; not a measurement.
{"subject": "A step of wet etching: the B–N bond of B(OH)₂–NHB(NH₂)₂, attacked in water by HF₂⁻, with 3 further water molecules", "context": "The cluster is a free molecule that stands for one site of boron nitride, with no lattice to hold it. The etchant is met in buffered and dilute HF. Clusters and etchants are crossed systematically, so this needn't be a workable etch, and one step's rate isn't a film's etch rate.", "cluster_smiles": "NB(N)[NH:2][B:1](O)O", "etchant_smiles": "[F-:3].F", "numbered_atoms": "1 is the centre, 2 leaves it, and 3 or an atom like it attacks. Protons on N, O, S and halogens are free to move, so the names are of the starting forms.", "total_charge": -1, "method": {"search": "A learned potential (OrbMol-v2), with a correction for the solvent that we fitted to DFT, searched at random for the complexes, intermediates and saddles, with protons passing directly or by way of the other molecules. It kept only paths on which the named etchant breaks the named bond, though a water may bind the centre too, and which leave the cluster's other bonds whole. So an attack by another of the molecules, on another bond or on a capping group may be faster. Most of that search ran on a quicker network that we taught to copy the potential, which then refined the lowest. All structures are closed shells, so no path by way of radicals, or of the solid's own electrons and holes, was searched.", "structures_and_vibrations": "B3LYP-D4 in PySCF, in a C-PCM continuum of water with SMD's radii (but at least 2 Å for metals), then converged the lowest candidates, followed each saddle downhill to both its ends by relaxations in short steps, and gave the vibrations, by differences of its forces. Its basis is def2-SVP on H to F, and def2-TZVP on heavier atoms without the main groups' f functions, with diffuse functions on N, chalcogens and halogens. Every structure, vibration and energy here is from DFT or beyond. ", "energies": "Final energies are single points by PySCF, in the def2-TZVPD basis with density fitting, in SMD's continuum of water at 25 °C, with SMD18's radii for Br and I and at least 2 Å for each metal. Elements past Kr have def2's scalar-relativistic core potentials, and there is no other relativity, no spin–orbit coupling and no counterpoise correction. The second continuum is C-PCM, with 1.2 times the van der Waals radii (1.32 Å for H, and at least 2.4 Å for metals) and no surface tensions. The values in a vacuum are on the same structures. There most ions with two or more negative charges don't bind their last electrons, which only the basis holds in. CCSD(T) is a composite estimate of its basis limit in a vacuum, with ωB97M-V's solvation energy added: Hartree–Fock in quadruple zeta, MP2's correlation extrapolated from triple and quadruple zeta (both by PySCF), and Psi4's DLPNO-CCSD(T) less its local MP2 in triple zeta, with its normal cut-offs, but for a tight one on pairs and looser ones on triples. The bases are jun-cc-pV(n+d)Z for H, B to F and Al to Cl, cc-pwCVnZ for the d block, and aug-cc-pwCVnZ less its highest diffuse shell for the heavier p block, with core potentials from Cu on. The d block's outer cores and the heavier p block's d shells are correlated, and other cores are frozen. On 14 small reactions of ours, the local approximation was 0.014 eV (0.6% of their mean size) from canonical CCSD(T) on average, and at most 0.04 eV (3%), and bound every complex a little too weakly.", "charges_and_bond_orders": "Charges, Wiberg's bond orders (both in intrinsic atomic orbitals) and frontier levels are ωB97M-V's in SMD. Atoms are numbered by their lines in that point's own structure, and angles are in degrees.", "free_energies": "A free energy adds to each method's energy the zero-point and thermal terms of a rigid rotor and harmonic oscillator, with Grimme's free-rotor entropy for soft modes, at 1 mol/L. Each state is the lowest arrangement that was found for it, with no symmetry number or entropy of conformers, so values are for one bond. Changes of conformer and of hydrogen bonds, the moves of protons away from an intermediate's centre or within the reactants' and products' complexes, and a metal's uptake of water are all taken to be fast.", "barriers_and_rates": "The barrier is the largest rise in free energy along the path, from the separate reactants, their complex, or any intermediate that is reached before that rise's top. B3LYP-D4, with estimated thermal terms, judges which minima off the path are so reached. But where such a minimum seemed deep enough to raise the barrier, and its way in lay within about 30 kJ/mol of that top, ωB97M-V at 25 °C settles it for all methods. Every method's barrier is along the path that is lowest by ωB97M-V, which needn't be its own lowest. Rates are Eyring's, with no tunnelling or recrossing. The continuum is that of pure water at 25 °C at every temperature, which is a rough stand-in for a hot or concentrated bath, and its own entropy is counted in the energy. Bringing molecules together costs a gas's entropy here, so a barrier from the separate reactants probably grows too fast with temperature, by roughly 15 kJ/mol in 100 K, and these rates give no reliable activation energy."}, "known_errors": "These calculations missed their check against measurements, in every method. On 31 measured rates of molecules in water, ωB97M-V's barriers are 13 kJ/mol (17%) off on average, which is over a hundredfold in rate. It orders 49 of 53 clearly different pairs of molecules' rates rightly, but its differences are about as far off as the measured ones are large. Against 19 etch rates of Si, Ge and their compounds, each taken as one site's barrier, it's 27 kJ/mol (30%) off, and orders only 16 of 21 clear pairs rightly, so it doesn't predict selectivities. Its 22 activation energies are 30 kJ/mol (51%) too low on average. No molecule tested an oxidation, fluoride's attack on Si, or any bond of Si or Ge but Si–O, and nothing tested HfO₂, ZrO₂, a low-k film or any III–V compound but AlN. In our own tests, three new searches in place of the one, with an earlier and less thorough way of following them up, moved 102 barriers by 4 kJ/mol (6%) on average, 13 of them by over 10, and by at most 26. Converging and vibrating the structures again in a triple-zeta basis on every atom moved 21 smaller cases' barriers by 1.2 kJ/mol (1.4%) on average, and by at most 4. The forces leave out the grid's response. Adding it, on a finer grid, moved 34 structures' free energies by 0.3 kJ/mol on average (0.4% of a typical barrier), and by at most 3.", "separate_reactants": {"about": "The zero of every level is the cluster alone at 1 mol/L, and the etchant together with its waters at 1 mol/L, each in the continuum. The etchant's waters are arranged as in a further search, for forms with fewer hydrogen bonds, whose softer vibrations lower the free energy. ", "cluster": {"centre": "B5", "centre's_charge": 0.92, "centre's_neighbours": [{"atoms": "B5–N4", "group": "NH(B), which leaves", "length_ang": 1.423, "bond_order": 1.03, "charge": -0.88, "hydrogen_bonds_accepted": 0}, {"atoms": "B5–O6", "group": "OH", "length_ang": 1.383, "bond_order": 0.98, "charge": -0.74, "hydrogen_bonds_accepted": 0, "angle_from_the_leaving_atom": 121}, {"atoms": "B5–O7", "group": "OH", "length_ang": 1.385, "bond_order": 0.99, "charge": -0.75, "hydrogen_bonds_accepted": 0, "angle_from_the_leaving_atom": 123}], "highest_filled_eV": -9.137, "lowest_empty_eV": 0.571}, "etchant_with_its_waters": {"molecules": "HF₂⁻ + 3 H₂O", "highest_filled_eV": -11.33, "imaginary_modes_counted_as_real_per_cm": ["52i"]}}, "mechanism": "associative: the centre takes a new group, and the bond breaks afterwards", "lowest_path_found": [{"point": "the reactants' complex", "molecules": "B₂H₈N₃O₂⁺ + 2 F⁻ + 3 H₂O", "free_energy_at_25_C_kJ_per_mol": {"ωB97M-V": 37.8, "PBE0-D3(BJ)": 32.4, "r²SCAN-D4": 22.7, "LC-ωPBE-D3(BJ)": 39.5, "ωB97M-V in C-PCM": 49.4}, "energy_without_thermal_terms_by_ωB97M-V_kJ_per_mol": -51.9, "centre": "B5", "centre's_charge": 0.9, "centre's_neighbours": [{"atoms": "B5–N4", "group": "NH(B), which leaves", "length_ang": 1.444, "bond_order": 0.96, "charge": -0.86, "hydrogen_bonds_accepted": 0}, {"atoms": "B5–O6", "group": "OH", "length_ang": 1.364, "bond_order": 1.04, "charge": -0.76, "hydrogen_bonds_accepted": 1, "angle_from_the_leaving_atom": 127}, {"atoms": "B5–O7", "group": "OH", "length_ang": 1.385, "bond_order": 0.99, "charge": -0.74, "hydrogen_bonds_accepted": 0, "angle_from_the_leaving_atom": 115}]}, {"point": "saddle 1", "what": "Between the two ends of its descents, B5–F8 forms.", "unstable_mode_per_cm": "257i", "that_mode_mostly_changes": ["B5–F8"], "free_energy_at_25_C_kJ_per_mol": {"ωB97M-V": 68.3, "PBE0-D3(BJ)": 69.7, "r²SCAN-D4": 57.8, "LC-ωPBE-D3(BJ)": 73.3, "ωB97M-V in C-PCM": 78.5}, "energy_without_thermal_terms_by_ωB97M-V_kJ_per_mol": -19.0, "centre": "B5", "centre's_charge": 0.88, "centre's_neighbours": [{"atoms": "B5–N4", "group": "NH(B), which leaves", "length_ang": 1.483, "bond_order": 0.85, "charge": -0.86, "hydrogen_bonds_accepted": 0}, {"atoms": "B5–O6", "group": "OH", "length_ang": 1.393, "bond_order": 0.97, "charge": -0.79, "hydrogen_bonds_accepted": 0, "angle_from_the_leaving_atom": 122}, {"atoms": "B5–O7", "group": "OH", "length_ang": 1.401, "bond_order": 0.94, "charge": -0.77, "hydrogen_bonds_accepted": 0, "angle_from_the_leaving_atom": 114}, {"atoms": "B5–F8", "group": "F", "length_ang": 2.0, "bond_order": 0.26, "charge": -0.65, "hydrogen_bonds_accepted": 2, "angle_from_the_leaving_atom": 98}]}, {"point": "intermediate 1", "what": "an adduct", "molecules": "B₂H₈N₃O₂F + F⁻ + 3 H₂O", "free_energy_at_25_C_kJ_per_mol": {"ωB97M-V": 40.0, "PBE0-D3(BJ)": 43.6, "r²SCAN-D4": 31.9, "LC-ωPBE-D3(BJ)": 44.7, "ωB97M-V in C-PCM": 51.6}, "energy_without_thermal_terms_by_ωB97M-V_kJ_per_mol": -48.8, "centre": "B5", "centre's_charge": 0.89, "centre's_neighbours": [{"atoms": "B5–N4", "group": "NH(B), which leaves", "length_ang": 1.528, "bond_order": 0.77, "charge": -0.87, "hydrogen_bonds_accepted": 0}, {"atoms": "B5–O6", "group": "OH", "length_ang": 1.466, "bond_order": 0.79, "charge": -0.81, "hydrogen_bonds_accepted": 1, "angle_from_the_leaving_atom": 115}, {"atoms": "B5–O7", "group": "OH", "length_ang": 1.45, "bond_order": 0.85, "charge": -0.81, "hydrogen_bonds_accepted": 0, "angle_from_the_leaving_atom": 109}, {"atoms": "B5–F8", "group": "F", "length_ang": 1.504, "bond_order": 0.61, "charge": -0.54, "hydrogen_bonds_accepted": 1, "angle_from_the_leaving_atom": 107}]}, {"point": "saddle 2", "what": "Between the two ends of its descents, H20 moves from F9 to O10 and H22 moves from O10 to N4.", "unstable_mode_per_cm": "166i", "that_mode_mostly_changes": ["N4–H22", "F9–H20", "O10–H20"], "free_energy_at_25_C_kJ_per_mol": {"ωB97M-V": 65.1, "PBE0-D3(BJ)": 59.7, "r²SCAN-D4": 47.8, "LC-ωPBE-D3(BJ)": 66.8, "ωB97M-V in C-PCM": 65.1}, "energy_without_thermal_terms_by_ωB97M-V_kJ_per_mol": -12.0, "centre": "B5", "centre's_charge": 0.89, "centre's_neighbours": [{"atoms": "B5–N4", "group": "NH(B), which leaves", "length_ang": 1.535, "bond_order": 0.76, "charge": -0.88, "hydrogen_bonds_accepted": 1}, {"atoms": "B5–O6", "group": "OH", "length_ang": 1.463, "bond_order": 0.81, "charge": -0.77, "hydrogen_bonds_accepted": 1, "angle_from_the_leaving_atom": 109}, {"atoms": "B5–O7", "group": "OH", "length_ang": 1.46, "bond_order": 0.84, "charge": -0.81, "hydrogen_bonds_accepted": 0, "angle_from_the_leaving_atom": 116}, {"atoms": "B5–F8", "group": "F", "length_ang": 1.491, "bond_order": 0.61, "charge": -0.52, "hydrogen_bonds_accepted": 1, "angle_from_the_leaving_atom": 107}], "other_changing_bonds": [{"atoms": "N4–H22", "length_ang": 1.544, "bond_order": 0.21}, {"atoms": "F9–H20", "length_ang": 1.217, "bond_order": 0.34}, {"atoms": "O10–H20", "length_ang": 1.142, "bond_order": 0.49}, {"atoms": "O10–H22", "length_ang": 1.069, "bond_order": 0.61}]}, {"point": "intermediate 2", "what": "an adduct", "molecules": "B₂H₈N₃O₂F + F⁻ + 3 H₂O", "free_energy_at_25_C_kJ_per_mol": {"ωB97M-V": 14.3, "PBE0-D3(BJ)": 17.8, "r²SCAN-D4": 6.7, "LC-ωPBE-D3(BJ)": 19.5, "ωB97M-V in C-PCM": 21.1}, "energy_without_thermal_terms_by_ωB97M-V_kJ_per_mol": -75.8, "centre": "B5", "centre's_charge": 0.92, "centre's_neighbours": [{"atoms": "B5–N4", "group": "NH₂(B), which leaves", "length_ang": 1.614, "bond_order": 0.6, "charge": -0.73, "hydrogen_bonds_accepted": 0}, {"atoms": "B5–O6", "group": "OH", "length_ang": 1.439, "bond_order": 0.86, "charge": -0.81, "hydrogen_bonds_accepted": 0, "angle_from_the_leaving_atom": 107}, {"atoms": "B5–O7", "group": "OH", "length_ang": 1.422, "bond_order": 0.89, "charge": -0.83, "hydrogen_bonds_accepted": 0, "angle_from_the_leaving_atom": 113}, {"atoms": "B5–F8", "group": "F", "length_ang": 1.48, "bond_order": 0.64, "charge": -0.52, "hydrogen_bonds_accepted": 1, "angle_from_the_leaving_atom": 103}]}, {"point": "saddle 3", "what": "Between the two ends of its descents, B5–N4 breaks.", "unstable_mode_per_cm": "167i", "that_mode_mostly_changes": ["N4–B5"], "free_energy_at_25_C_kJ_per_mol": {"ωB97M-V": 33.9, "PBE0-D3(BJ)": 36.6, "r²SCAN-D4": 25.2, "LC-ωPBE-D3(BJ)": 46.0, "ωB97M-V in C-PCM": 30.0}, "energy_without_thermal_terms_by_ωB97M-V_kJ_per_mol": -45.4, "centre": "B5", "centre's_charge": 0.99, "centre's_neighbours": [{"atoms": "B5–N4", "group": "NH₂(B), which leaves", "length_ang": 2.3, "bond_order": 0.17, "charge": -0.82, "hydrogen_bonds_accepted": 0}, {"atoms": "B5–O6", "group": "OH", "length_ang": 1.375, "bond_order": 0.98, "charge": -0.79, "hydrogen_bonds_accepted": 0, "angle_from_the_leaving_atom": 100}, {"atoms": "B5–O7", "group": "OH", "length_ang": 1.37, "bond_order": 1.01, "charge": -0.8, "hydrogen_bonds_accepted": 0, "angle_from_the_leaving_atom": 97}, {"atoms": "B5–F8", "group": "F", "length_ang": 1.381, "bond_order": 0.78, "charge": -0.48, "hydrogen_bonds_accepted": 0, "angle_from_the_leaving_atom": 95}]}, {"point": "the products' complex", "molecules": "BH₂O₂F₂⁻ + BH₆N₃ + 3 H₂O", "free_energy_at_25_C_kJ_per_mol": {"ωB97M-V": -4.6, "PBE0-D3(BJ)": -3.4, "r²SCAN-D4": -11.0, "LC-ωPBE-D3(BJ)": 2.4, "ωB97M-V in C-PCM": -4.7}, "energy_without_thermal_terms_by_ωB97M-V_kJ_per_mol": -89.8, "centre": "B5", "centre's_charge": 1.0, "centre's_neighbours": [{"atoms": "B5–N4", "group": "NH₂(B), which leaves", "length_ang": 3.736, "bond_order": 0, "charge": -0.84, "hydrogen_bonds_accepted": 1}, {"atoms": "B5–O6", "group": "OH", "length_ang": 1.442, "bond_order": 0.84, "charge": -0.85, "hydrogen_bonds_accepted": 0}, {"atoms": "B5–O7", "group": "OH", "length_ang": 1.463, "bond_order": 0.76, "charge": -0.77, "hydrogen_bonds_accepted": 2}, {"atoms": "B5–F8", "group": "F", "length_ang": 1.432, "bond_order": 0.69, "charge": -0.54, "hydrogen_bonds_accepted": 0}, {"atoms": "B5–F9", "group": "F", "length_ang": 1.453, "bond_order": 0.67, "charge": -0.56, "hydrogen_bonds_accepted": 0}]}], "barrier": {"at_25_C_kJ_per_mol": {"ωB97M-V": 68.3, "PBE0-D3(BJ)": 69.7, "r²SCAN-D4": 57.8, "LC-ωPBE-D3(BJ)": 73.3, "ωB97M-V in C-PCM": 78.5}, "range_over_the_methods_kJ_per_mol": 20.7, "that_range_as_percent_of_ωB97M-V's_barrier": 30, "by_ωB97M-V_it_runs": "from the separate reactants to saddle 1", "its_parts_by_ωB97M-V_kJ_per_mol": {"energy_in_a_vacuum": 24.5, "the_continuum": -43.5, "zero_point_energy": 22.0, "thermal_enthalpy": -8.3, "minus_T_times_entropy": 73.7}, "the_same_rise_by_the_structures'_B3LYP-D4_kJ_per_mol": 66.3}, "rates": [{"celsius": 25, "barrier_by_ωB97M-V_kJ_per_mol": 68.3, "log10_of_the_rate_per_second_with_1_mol_per_L_of_etchant": {"ωB97M-V": 0.8, "PBE0-D3(BJ)": 0.6, "r²SCAN-D4": 2.7, "LC-ωPBE-D3(BJ)": 0.0, "ωB97M-V in C-PCM": -1.0}, "log10_of_the_dilute_rate_constant_from_the_separate_reactants_by_ωB97M-V_L_per_mol_s": 0.8}, {"celsius": 80, "barrier_by_ωB97M-V_kJ_per_mol": 81.2, "log10_of_the_rate_per_second_with_1_mol_per_L_of_etchant": {"ωB97M-V": 0.9, "PBE0-D3(BJ)": 0.7, "r²SCAN-D4": 2.4, "LC-ωPBE-D3(BJ)": 0.1, "ωB97M-V in C-PCM": -0.6}}], "net_reaction": {"about": "That bond's reaction with the neutral reagent, between separate molecules in the continuum with no explicit water, each at 1 mol/L but for water, which is pure. Against eight measured equilibria, ωB97M-V's net reactions are 28 kJ/mol (109%) too favourable for the four in which HF replaces a borate's OH, and 6 (47%) off on average for the rest. Against the NBS tables (Wagman et al., J. Phys. Chem. Ref. Data 11, Suppl. 2, 1982), ωB97M-V in SMD hydrates a lone HF 14 kJ/mol (43%) too weakly, and a water 4 kJ/mol (16%) too strongly, which by itself makes the side with HF too high.", "smiles": "F + NB(N)NB(O)O >> NB(N)N + OB(O)F", "free_energy_at_25_C_kJ_per_mol": {"ωB97M-V": -50.8, "PBE0-D3(BJ)": -48.5, "r²SCAN-D4": -54.0, "LC-ωPBE-D3(BJ)": -49.8, "CCSD(T)": -47.4, "ωB97M-V in C-PCM": -51.4}, "energy_without_thermal_terms_by_ωB97M-V_kJ_per_mol": -34.1}, "other_saddles_or_held_points": {"about": "These are the structures' own B3LYP-D4 energies, with no thermal terms, above the reactants' complex. None is on the paths above.", "list": [{"between": ["the reactants' complex", "intermediate 2"], "is_a_saddle": true, "energy_kJ_per_mol": 54.0, "changing_bonds_ang": ["B–F 2.37"]}, {"between": ["intermediate 1", "an adduct"], "is_a_saddle": true, "energy_kJ_per_mol": 69.8, "changing_bonds_ang": ["O–H 2.16", "F–H 1.03", "O–H 1.38"]}]}, "starts_in_the_search": 8890, "series": ["B–NHB(NH₂)₂, with NH₂ or OH on the centre, in which what changes is the number of OH groups on the centre", "B(OH)₂–NHB(NH₂)₂ with each etchant"], "structures_ang": {"the separate cluster": ["N 1.268 0.641 -1.154", "B 0.396 0.937 -0.065", "N 0.365 2.250 0.501", "N -0.483 -0.084 0.497", "B -0.671 -1.453 0.158", "O 0.046 -2.025 -0.876", "O -1.564 -2.276 0.825", "H 1.319 -0.276 -1.581", "H 1.886 1.332 -1.564", "H -0.236 2.506 1.276", "H 0.952 3.008 0.172", "H -1.058 0.241 1.272", "H -0.172 -2.960 -1.002", "H -2.047 -1.840 1.542"], "the reactants' complex": ["N -0.418 -1.478 -0.219", "B -1.624 -0.712 0.296", "N -2.889 -1.246 0.015", "N -1.438 0.520 0.991", "B -0.316 1.265 1.512", "O 0.961 0.814 1.673", "O -0.593 2.573 1.874", "F 1.078 -0.132 -2.002", "F 1.550 -1.628 1.529", "O 2.961 -1.695 -0.774", "O -0.959 1.544 -2.268", "O 2.349 1.797 -0.662", "H 0.111 -0.932 -0.957", "H -0.675 -2.378 -0.634", "H -3.753 -0.801 0.309", "H -3.027 -2.104 -0.510", "H -2.318 1.011 1.155", "H 1.170 -0.173 1.615", "H 0.179 3.012 2.262", "H 0.305 -1.664 0.532", "H 2.351 -1.141 -1.310", "H 2.533 -1.703 0.115", "H -1.271 1.631 -1.354", "H -0.190 0.923 -2.199", "H 1.910 1.108 -1.218", "H 2.013 1.588 0.231"], "saddle 1": ["N 1.656 1.857 1.828", "B 1.182 1.063 0.765", "N 0.768 -0.377 1.084", "N 1.007 1.465 -0.571", "B 0.344 0.760 -1.696", "O -0.982 0.341 -1.623", "O 0.810 1.130 -2.964", "F 1.205 -1.030 -1.463", "F -1.884 -0.102 0.838", "O -0.409 -2.992 -1.871", "O -1.630 2.081 2.325", "O -2.262 -2.673 0.217", "H 1.976 2.812 1.692", "H 1.879 1.479 2.744", "H 1.026 -0.956 0.253", "H 1.174 -0.764 1.941", "H 1.381 2.378 -0.820", "H -1.339 0.223 -0.710", "H 0.220 0.813 -3.663", "H -0.282 -0.414 1.150", "H 0.116 -3.800 -1.779", "H 0.241 -2.240 -1.732", "H -0.666 2.206 2.331", "H -1.764 1.272 1.769", "H -1.614 -2.809 -0.510", "H -2.155 -1.724 0.466"], "intermediate 1": ["N 1.257 1.722 2.053", "B 1.171 0.766 1.017", "N 0.947 -0.694 1.464", "N 1.248 1.002 -0.359", "B 1.011 0.070 -1.546", "O -0.390 -0.287 -1.788", "O 1.576 0.672 -2.739", "F 1.727 -1.218 -1.246", "F -1.422 -1.435 0.508", "O 0.069 -3.413 -0.538", "O -2.663 0.773 1.142", "O -2.068 1.884 -1.398", "H 1.377 2.713 1.872", "H 1.212 1.487 3.039", "H 1.591 -1.322 0.968", "H 1.066 -0.843 2.470", "H 1.345 1.980 -0.626", "H -0.788 -0.725 -1.006", "H 1.235 0.232 -3.529", "H -0.026 -1.013 1.189", "H -0.577 -2.797 -0.119", "H 0.733 -2.796 -0.898", "H -2.238 -0.102 0.927", "H -3.598 0.571 1.291", "H -2.362 1.605 -0.503", "H -1.435 1.167 -1.645"], "saddle 2": ["N -1.011 0.484 3.049", "B -1.087 0.100 1.674", "N -2.255 0.388 0.908", "N 0.066 -0.554 1.045", "B -0.056 -1.598 -0.074", "O 1.282 -1.971 -0.534", "O -0.786 -2.813 0.275", "F -0.788 -0.951 -1.201", "F 0.125 2.931 -1.053", "O 1.499 1.438 0.149", "O 0.058 1.008 -2.944", "O 2.537 0.026 -1.905", "H -0.208 0.283 3.634", "H -1.752 0.982 3.530", "H -3.056 0.883 1.284", "H -2.320 0.164 -0.077", "H 0.719 -0.895 1.752", "H 1.250 -2.802 -1.029", "H -1.661 -2.602 0.629", "H 0.824 2.176 -0.403", "H 2.041 1.004 -0.567", "H 0.890 0.639 0.515", "H 0.041 1.789 -2.341", "H -0.295 0.288 -2.383", "H 2.134 -0.769 -1.468", "H 1.807 0.371 -2.464"], "intermediate 2": ["N 2.259 1.820 2.068", "B 1.616 1.250 0.949", "N 1.711 1.739 -0.369", "N 0.770 0.004 1.175", "B -0.824 0.225 1.297", "O -1.064 0.912 2.539", "O -1.378 0.889 0.169", "F -1.336 -1.160 1.396", "F -0.211 0.386 -2.175", "O -1.450 -2.911 -0.765", "O -2.114 -1.222 -2.876", "O 1.109 -1.688 -1.255", "H 2.181 1.440 3.005", "H 2.823 2.662 2.010", "H 2.226 2.583 -0.597", "H 1.155 1.359 -1.135", "H 1.070 -0.480 2.027", "H -1.902 1.394 2.505", "H -0.980 0.645 -0.700", "H 0.669 -0.904 -1.678", "H -1.779 -2.354 -1.509", "H -1.488 -2.321 0.014", "H -2.954 -0.754 -2.755", "H -1.405 -0.553 -2.649", "H 0.359 -2.295 -1.092", "H 0.935 -0.666 0.400"], "saddle 3": ["N -1.009 -0.411 -3.369", "B -0.259 -0.076 -2.199", "N 1.068 -0.564 -2.010", "N -0.880 0.745 -1.164", "B -2.065 -0.511 0.355", "O -1.194 -1.560 0.534", "O -2.322 0.491 1.253", "F -3.104 -0.788 -0.512", "F -0.418 1.146 2.851", "O 2.685 -0.063 0.661", "O 0.779 -1.031 2.363", "O 1.053 2.259 0.935", "H -1.957 -0.090 -3.525", "H -0.657 -1.020 -4.099", "H 1.508 -1.210 -2.656", "H 1.614 -0.386 -1.173", "H -1.622 1.371 -1.471", "H -0.495 -1.410 1.214", "H -1.582 0.712 1.888", "H -0.249 1.247 -0.538", "H 2.108 -0.504 1.332", "H 3.564 -0.024 1.064", "H 0.894 -1.591 3.144", "H 0.339 -0.178 2.676", "H 0.494 1.899 1.670", "H 1.707 1.547 0.776"], "the products' complex": ["N -0.999 2.648 -0.050", "B -0.036 1.927 -0.837", "N -0.395 1.413 -2.135", "N 1.228 1.564 -0.246", "B -0.867 -0.380 2.159", "O -1.971 0.422 1.692", "O 0.105 -0.749 1.131", "F -1.394 -1.597 2.700", "F -0.173 0.295 3.242", "O 1.325 -2.821 -1.757", "O 1.900 -2.756 1.026", "O -1.026 -1.321 -1.327", "H -0.690 3.197 0.748", "H -1.818 3.055 -0.495", "H 0.344 1.154 -2.785", "H -1.195 1.810 -2.621", "H 1.590 2.106 0.534", "H -1.675 1.153 1.112", "H 0.546 0.035 0.728", "H 1.977 1.210 -0.836", "H 1.595 -2.875 -0.815", "H 0.491 -2.300 -1.721", "H 1.226 -2.037 1.159", "H 1.536 -3.529 1.481", "H -0.895 -0.415 -1.693", "H -0.730 -1.211 -0.392"]}, "run_times": ["search by a learned potential (OrbMol-v2) plus a model of solvation (26 atoms): 684 s on 32 vCPUs (Intel Xeon).", "convergence of saddles, with the descents to their ends, by B3LYP-D4 in C-PCM water, in PySCF, 6 runs (26 atoms): 571 to 2,036 s each on 8 vCPUs (AMD EPYC, Intel Xeon).", "relaxation of the lowest candidates by B3LYP-D4 in C-PCM water, in PySCF, 4 runs (26 atoms): 250 to 324 s each on 8 vCPUs (AMD EPYC, Intel Xeon).", "vibrations by B3LYP-D4 in C-PCM water, in PySCF, 7 runs (26 atoms): 552 to 819 s each on 16 vCPUs (AMD EPYC, Intel Xeon).", "def2-TZVPD single points in PySCF, in four functionals in SMD water, and in ωB97M-V also in C-PCM and a vacuum, 14 runs (2 to 26 atoms): 11 to 1,116 s each on 4 vCPUs (AMD EPYC, Intel Xeon).", "search by a learned potential (OrbMol-v2) plus a model of solvation, 2 runs (12 to 14 atoms): 186 to 333 s each on 16 vCPUs (AMD EPYC).", "relaxation of the lowest candidates by B3LYP-D4 in C-PCM water, in PySCF, 5 runs (2 to 14 atoms): 12 to 114 s each on 4 vCPUs (AMD EPYC, Intel Xeon).", "vibrations by B3LYP-D4 in C-PCM water, in PySCF, 5 runs (2 to 14 atoms): 7 to 252 s each on 4 vCPUs (AMD EPYC, Intel Xeon).", "search by a learned potential (OrbMol-v2) plus a model of solvation, 3 runs (2 to 10 atoms): 11 to 273 s each on 4 vCPUs (AMD EPYC)."]}